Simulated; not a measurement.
{"formula": "Ba2H3Br", "space_group": "P-3m1", "property": "lattice thermal conductivity", "of": {"temperature_K": 300}, "method": {"name": "the phonons' Boltzmann equation with three-phonon, four-phonon and isotope scattering, and wave-like tunnelling between branches, on forces from r²SCAN", "program": "The DFT code, phono3py 4.13 and FourPhonon 1.3, with our own scripts for the force constants", "known_error": "In our test of r²SCAN near 300 K on 44 crystals that are bonded in three dimensions, it lay typically 13% above single crystals' measured values and 50% above polycrystals', and one in ten was off by a factor of 2. None of those was a metal or a magnet, or held hydrogen."}, "notes": ["The conductivity is a mean over directions, for the perfect lattice as it is at 0 K, whether or not that survives to this temperature.", "The force constants were fitted to the forces in 124 randomly displaced supercells, with Born charges found by perturbation theory with r²SCAN.", "The strongest bonds set the cubic forces' share, which says little of a loosely held atom.", "The carriers' medians are weighted by the heat that each mode carries, and that of the free path needn't be the product of the other two. These medians follow whichever modes still carry the heat, so more scattering can raise them.", "Branches are counted from the lowest at each wavevector.", "The phonons' mesh has 2,025 wavevectors, and a listed mode's share of the heat is that of all its equivalent wavevectors together. The modes nearest Γ also stand for the longer waves that the mesh misses, so their shares, and those of the lowest frequencies, depend on the mesh. The four-phonon rates are sampled at random, so the lifetime and share of a mode that is scattered mostly that way can be far off.", "Tunnelling between branches is in the conductivity, and is left out of the shares of the heat and of the medians.", "Hydrogen's zero-point motion is large, and its effect on the force constants is left out. In our test, r²SCAN gave LiH 1.5 times its measured conductivity, and NaH 3 times a pressed pellet's.", "Wavevectors q are in the reciprocal axes of the conventional cell.", "The remaining notes are on the crystal's structure and ground state.", "The gap in r²SCAN is typically 20 to 30% too narrow, by our tests."], "values": {"conductivity_W_per_m_K": 2.5, "conductivity_by_axis_W_per_m_K": {"a": 2.6, "b": 2.6, "c": 2.3}, "isotopically_pure_conductivity_W_per_m_K": 2.6, "conductivity_in_100_nm_grains_W_per_m_K": 2.2, "conductivity_by_axis_within_one_100_nm_grain_W_per_m_K": {"a": 2.3, "b": 2.3, "c": 1.9}, "frequency_below_which_heat_is_carried_in_100_nm_grains_cm-1": {"50%": 60, "90%": 97}, "percent_of_heat_by_the_lowest_three_branches_in_100_nm_grains": 65, "lattice_thermal_diffusivity_mm2_per_s": 1.9, "isochoric_heat_capacity_MJ_per_m3_K": 1.31, "heat_carriers": {"median_free_path_nm": 12, "median_speed_km_per_s": 1.6, "median_lifetime_ps": 7.4, "percent_of_heat_capacity_that_carries_half_the_heat": 6.7}, "frequency_below_which_heat_is_carried_cm-1": {"50%": 57, "90%": 95}, "percent_of_heat_by_frequency_cm-1": {"0 to 20": 7, "20 to 40": 19, "40 to 60": 29, "60 to 80": 28, "80 to 100": 9, "100 to 120": 2, "120 to 140": 2, "over 140": 4}, "percent_of_heat_by_branch": {"1": 19, "2": 24, "3": 24, "4": 11, "5": 7, "6": 2, "7 to 18": 12}, "modes_that_carry_the_most_heat": [{"branch": 3, "at": "q = (1/15, 0, 0)", "equivalent_wavevectors": 6, "frequency_cm-1": 22, "speed_km_per_s": 3.8, "lifetime_ps": 13, "percent_of_heat": 1.4}, {"branch": 2, "at": "q = (1/15, 0, 1/9)", "equivalent_wavevectors": 6, "frequency_cm-1": 15, "speed_km_per_s": 2.0, "lifetime_ps": 49, "percent_of_heat": 1.3}, {"branch": 3, "at": "q = (0, 0, 1/9)", "equivalent_wavevectors": 2, "frequency_cm-1": 16, "speed_km_per_s": 3.3, "lifetime_ps": 48, "percent_of_heat": 1.2}, {"branch": 3, "at": "q = (0, 1/15, 1/9)", "equivalent_wavevectors": 6, "frequency_cm-1": 24, "speed_km_per_s": 3.1, "lifetime_ps": 18, "percent_of_heat": 1.1}, {"branch": 3, "at": "q = (1/15, 1/15, 1/9)", "equivalent_wavevectors": 12, "frequency_cm-1": 40, "speed_km_per_s": 3.4, "lifetime_ps": 8.2, "percent_of_heat": 1.0}, {"branch": 2, "at": "q = (1/15, 0, 0)", "equivalent_wavevectors": 6, "frequency_cm-1": 12, "speed_km_per_s": 2.3, "lifetime_ps": 23, "percent_of_heat": 0.9}, {"branch": 1, "at": "q = (0, 1/15, 1/9)", "equivalent_wavevectors": 6, "frequency_cm-1": 16, "speed_km_per_s": 2.2, "lifetime_ps": 23, "percent_of_heat": 0.7}, {"branch": 1, "at": "q = (1/15, 0, 0)", "equivalent_wavevectors": 6, "frequency_cm-1": 11, "speed_km_per_s": 2.1, "lifetime_ps": 22, "percent_of_heat": 0.7}], "heat_capacity_weighted_anharmonic_linewidth_percent_of_frequency": 3.7, "cubic_forces_at_classical_thermal_displacements_percent_of_harmonic": 20, "four_phonon_percent_of_heat_carrying_phonons_scattering": 22, "tunnelling_percent_of_conductivity": 7}, "structure": {"cell": {"a": 4.457, "c": 7.623}, "sites": [["Ba", "2d", "1/3", "2/3", 0.1967], ["H", "1a", 0, 0, 0], ["H", "2d", "1/3", "2/3", 0.8481], ["Br", "1b", 0, 0, 0.5]], "relaxed_in": "r²SCAN", "starting_structure": "a measured one from the Crystallography Open Database"}, "ground_state": {"method": "r²SCAN", "program": "dft", "energy_above_hull_meV_per_atom": 0, "magnetic_order": "none"}, "notes_on_the_results": {"notes": ["The conductivity would be 45% higher without four-phonon scattering, and 1% lower in the relaxation-time approximation. The rise without four-phonon scattering is more than those collisions' share suggests, partly since it rests on modes with little other scattering, which are sampled coarsely.", "Our own correction for the longest sound waves, which phono3py's mesh samples poorly, gives 4% of the conductivity.", "The grains' walls are taken to scatter every phonon. The conductivity in grains includes 0.17 W/(m K) of tunnelling, which was calculated again with the walls' scattering added to the modes' widths. The values by axis within one grain include tunnelling.", "Tunnelling isn't calculated again for the mean values without four-phonon scattering and with one isotope of each element, but is held at 0.17 W/(m K).", "By the fitted force constants, the lowest optical mode at Γ is 70 cm⁻¹, moving the atoms mostly perpendicular to c, with 100% of its kinetic energy on Ba; and the lowest mode of the waves that double the cell, at A, is 39 cm⁻¹, moving the atoms mostly perpendicular to c, with 99% of its kinetic energy on Ba. Under 40 cm⁻¹ the fit can be off by tens of cm⁻¹, and can hide a weak instability. A mode can be low because its atoms are heavy, so these shares needn't show which atom is held most loosely.", "A separate calculation of its harmonic spectrum, by frozen waves, found no imaginary mode at its own wavevectors."]}, "run_times": {"this_property": ["Drawing of randomly displaced supercells: 2 s on 4 vCPUs (AMD EPYC).", "r²SCAN single point, 128 runs: from 7 s (18 atoms, 2×2×2 k-mesh) to 16 s (24 atoms, 12 k-points) on 4 vCPUs (AMD EPYC), summing to 24 min.", "r²SCAN DFPT permittivity and Born charges with their ground state (6 atoms, 75 k-points, further k-points of its own for the field's response): 18 s on 4 vCPUs (AMD EPYC).", "phono3py and FourPhonon, phonon Boltzmann transport with three-phonon scattering and randomly sampled four-phonon processes, after a fit of force constants to given forces (6 atoms, 2,025 three-phonon q-points): 1.8 min on 16 vCPUs (AMD EPYC).", "Together these used 2.1 vCPU-hours."]}}